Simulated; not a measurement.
{"formula": "La23Mg4Ni7", "space_group": "P6_3mc", "property": "electric field gradients and quadrupole couplings", "method": {"name": "r²SCAN", "program": "our DFT code", "known_error": "In our tests on 74 crystals, 83 quadrupole couplings of various elements lay typically 10% from the measured ones, and within 25% four times in five, though small ones can be far off."}, "notes": ["The gradients are for atoms at rest. Vzz is the tensor's principal value of largest size. A coupling is the size of eQVzz/h, for the isotope's tabulated quadrupole moment Q (Stone, IAEA, INDC(NDS)-0833, 2021). A site's number counts its element's sites in the structure's order."], "caution": "Some of these results are doubtful; see the notes after them.", "structure": {"cell": {"a": 10.117, "c": 22.922}, "sites": [["La", "2a", 0, 0, 0], ["La", "2b", "1/3", "2/3", 0.151], ["La", "6c", 0.1283, 0.8717, 0.1319], ["La", "6c", 0.2059, 0.7941, 0.2844], ["La", "6c", 0.2058, 0.7942, 0.7209], ["La", "6c", 0.207, 0.793, 0.4518], ["La", "6c", 0.2133, 0.7867, 0.9949], ["La", "6c", 0.4589, 0.5411, 0.8564], ["La", "6c", 0.4607, 0.5393, 0.5899], ["Mg", "2a", 0, 0, 0.2516], ["Mg", "6c", 0.1039, 0.8961, 0.8648], ["Ni", "2b", "1/3", "2/3", 0.3667], ["Ni", "6c", 0.1431, 0.8569, 0.5643], ["Ni", "6c", 0.4807, 0.5193, 0.2165]], "relaxed_in": "r²SCAN", "starting_structure": "a calculated one from the Materials Project"}, "values": {"sites": {"La1": {"Vzz_1e21_V_per_m2": -4.54, "asymmetry": 0.0, "Vzz_axis": "along c", "isotope": "139La", "quadrupole_coupling_size_MHz": 22.6, "highest_NQR_line_MHz": 4.85}, "La2": {"Vzz_1e21_V_per_m2": -5.63, "asymmetry": 0.0, "Vzz_axis": "along c", "isotope": "139La", "quadrupole_coupling_size_MHz": 28.0, "highest_NQR_line_MHz": 6.01}, "La3": {"Vzz_1e21_V_per_m2": 5.83, "asymmetry": 0.34, "Vzz_axis": "at 81° to its shortest bond (to Ni)", "isotope": "139La", "quadrupole_coupling_size_MHz": 29.1, "highest_NQR_line_MHz": 6.15}, "La4": {"Vzz_1e21_V_per_m2": -7.11, "asymmetry": 0.22, "Vzz_axis": "at 67° to its shortest bond (to Ni)", "isotope": "139La", "quadrupole_coupling_size_MHz": 35.4, "highest_NQR_line_MHz": 7.55}, "La5": {"Vzz_1e21_V_per_m2": 4.05, "asymmetry": 0.36, "Vzz_axis": "at 86° to its shortest bond (to Ni)", "isotope": "139La", "quadrupole_coupling_size_MHz": 20.2, "highest_NQR_line_MHz": 4.26}, "La6": {"Vzz_1e21_V_per_m2": -3.49, "asymmetry": 0.91, "Vzz_axis": "towards a neighbouring Ni", "isotope": "139La", "quadrupole_coupling_size_MHz": 17.4, "highest_NQR_line_MHz": 3.4}, "La7": {"Vzz_1e21_V_per_m2": 4.32, "asymmetry": 0.55, "Vzz_axis": "at 37° to its shortest bond (to La)", "isotope": "139La", "quadrupole_coupling_size_MHz": 21.5, "highest_NQR_line_MHz": 4.46}, "La8": {"Vzz_1e21_V_per_m2": 3.86, "asymmetry": 0.35, "Vzz_axis": "at 63° to its shortest bond (to Ni)", "isotope": "139La", "quadrupole_coupling_size_MHz": 19.2, "highest_NQR_line_MHz": 4.07}, "La9": {"Vzz_1e21_V_per_m2": 7.02, "asymmetry": 0.74, "Vzz_axis": "at 86° to its shortest bond (to Ni)", "isotope": "139La", "quadrupole_coupling_size_MHz": 35.0, "highest_NQR_line_MHz": 7.06}, "Mg1": {"Vzz_1e21_V_per_m2": 0.28, "asymmetry": 0.0, "isotope": "25Mg", "quadrupole_coupling_size_MHz": 1.35, "highest_NQR_line_MHz": 0.405}, "Mg2": {"Vzz_1e21_V_per_m2": 0.11, "asymmetry": 0.15, "isotope": "25Mg", "quadrupole_coupling_size_MHz": 0.512, "highest_NQR_line_MHz": 0.153}, "Ni1": {"Vzz_1e21_V_per_m2": 6.36, "asymmetry": 0.0, "isotope": "61Ni", "quadrupole_coupling_size_MHz": 24.9, "highest_NQR_line_MHz": 12.5}, "Ni2": {"Vzz_1e21_V_per_m2": 6.99, "asymmetry": 0.16, "isotope": "61Ni", "quadrupole_coupling_size_MHz": 27.4, "highest_NQR_line_MHz": 13.7}, "Ni3": {"Vzz_1e21_V_per_m2": 6.02, "asymmetry": 0.83, "isotope": "61Ni", "quadrupole_coupling_size_MHz": 23.6, "highest_NQR_line_MHz": 13.1}}}, "ground_state": {"method": "r²SCAN", "program": "our DFT code", "energy_above_hull_meV_per_atom": 0, "magnetic_order": "none"}, "notes_on_the_results": {"notes": ["The gradient at Ni1, Ni2 and Ni3 is less sure than the known error says. In our repeats of gradients over 0.3 × 10²¹ V/m² that passed our other checks, our DFT code's and VASP's sizes differed by over a quarter at 17 of 48 sites of Ni and 12 of 44 of Ir, against 4% of all others.", "At Mg1, Mg2, Ni1, Ni2 and Ni3, a coarser mesh of k-points may change the gradient by up to a quarter, or by 0.04 × 10²¹ V/m² where it is small.", "Where the asymmetry is near 1, Vzz's sign and axis say little."]}, "run_times": {"this_property": ["Our DFT code, r²SCAN single point with electric field gradients, 2 runs (68 atoms): 4.3 min (32 k-points) and 5.4 min (75 k-points) on 16 vCPUs (AMD EPYC)."]}}